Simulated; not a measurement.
{"formula": "Ba2RhIr3Sn4", "space_group": "P-4m2", "property": "band gap", "method": {"name": "HSE06, without phonons or spin–orbit coupling", "program": "dft", "known_error": "In our tests HSE06 closed several narrow gaps, of up to 0.3 eV, and an optical one of 0.75 eV. A zero can also be false where the real crystal has a lower symmetry."}, "values": {"band_gap_eV": 0.0, "band_gap_with_spin_orbit_eV": null}, "structure": {"cell": {"a": 4.628, "c": 10.881}, "sites": [["Ba", "2g", 0, 0.5, 0.2457], ["Rh", "1a", 0, 0, 0], ["Ir", "1b", 0.5, 0.5, 0], ["Ir", "2g", 0, 0.5, 0.6276], ["Sn", "1c", 0.5, 0.5, 0.5], ["Sn", "1d", 0, 0, 0.5], ["Sn", "2g", 0, 0.5, 0.8772]], "relaxed_in": "r²SCAN", "starting_structure": "a calculated one from the Alexandria database"}, "ground_state": {"method": "r²SCAN", "program": "dft", "energy_above_hull_meV_per_atom": 6, "band_gap_eV": 0.0, "band_gap_with_spin_orbit_eV": 0.0, "magnetic_order": "none"}, "notes_on_the_results": {"notes": ["HSE06 with spin–orbit coupling wasn't run, since so plain a metal would have no gap with it either."]}, "run_times": {"this_property": ["HSE06 single point with band energies (10 atoms, 64 k-points, bands at 6 k-points): 39 s on 16 vCPUs (AMD EPYC)."]}}